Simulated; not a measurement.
{"formula": "KCuHfSe2S", "space_group": "Cmcm", "property": "orbital make-up of the electronic states", "method": {"name": "r²SCAN, with Löwdin's projections of the states", "program": "our DFT code", "known_error": "In our tests on 61 crystals, our DFT code and VASP agreed within 0.05 eV on a centre and 1 point on a share nine times in ten, but another choice of orbitals often changes a share by 10 to 60% of itself, and typically moves a centre by 0.1 eV, or by 0.3 for an early metal's d and 0.7 for a metal's p."}, "notes": ["Our DFT code projects the states on free atoms' orbitals, made orthogonal by Löwdin's method, and our own script averages over energy, so counts and shares are approximate.", "A shell's centre is the mean energy of the middle 80% of its filled states, over all its element's atoms, and its marks are the means around their 10% and 90% points. Its count includes its share of the bonds, so a formally empty shell has one too.", "Energies are from the valence-band top, and states are counted down to −12 eV, or −17 for K 3p, Hf 5d, Se 4p and S 3p. A shell may have gaps between its marks, so its centre is a mean and needn't be a level. Weight in a distant band can pull a mark far out, and the centre too.", "The shares of the highest filled and the lowest empty state are means over any states that are degenerate with them. Those within 0.3 eV can differ, since a flatter band nearby can outweigh that state.", "The rest of the states lies in shells that aren't named, such as most elements' outer s, or in no orbital, as between the atoms. Most metals' empty p shells aren't projected on, so their neighbours' counts and shares take in part of that weight.", "These states are calculated without spin–orbit coupling, which would split Hf 5d and Se 4p.", "The remaining notes are on the crystal's structure and ground state.", "r²SCAN puts Cu's and Ag's filled d levels too high, so such a compound's gap is typically 0.6 to 1.1 eV too narrow, and can close."], "values": {"filled_shells": {"K 3p": {"electrons_per_atom": 6.0, "centre_eV": -14.29, "lower_mark_eV": -14.5, "upper_mark_eV": -13.9}, "Cu 3d": {"electrons_per_atom": 9.7, "centre_eV": -2.42, "lower_mark_eV": -4.0, "upper_mark_eV": -1.0}, "Hf 5d": {"electrons_per_atom": 2.7, "centre_eV": null, "lower_mark_eV": null, "upper_mark_eV": -1.5}, "Se 4p": {"electrons_per_atom": 4.8, "centre_eV": -3.07, "lower_mark_eV": -4.8, "upper_mark_eV": -1.1}, "S 3p": {"electrons_per_atom": 4.9, "centre_eV": -3.84, "lower_mark_eV": -5.6, "upper_mark_eV": -1.0}}, "shares_within_0.3_eV_of_the_valence_band_top_percent": {"Cu 3d": 35, "S 3p": 32, "Se 4p": 27, "Hf 5d": 3, "the rest": 2}, "shares_within_0.3_eV_of_the_conduction_band_bottom_percent": {"Hf 5d": 75, "Se 4p": 12, "Cu 3d": 2, "S 3p": 1, "the rest": 10}, "shares_of_the_highest_filled_state_percent": {"S 3p": 35, "Cu 3d": 33, "Se 4p": 31, "the rest": 1}, "shares_of_the_lowest_empty_state_percent": {"Hf 5d": 73, "Se 4p": 8, "Cu 3d": 3, "S 3p": 1, "the rest": 14}}, "structure": {"cell": {"a": 3.83, "b": 14.462, "c": 9.894}, "sites": [["K", "4c", 0, 0.2625, 0.25], ["Cu", "4c", 0, 0.5337, 0.25], ["Hf", "4a", 0, 0, 0], ["Se", "8f", 0, 0.3735, 0.5486], ["S", "4c", 0, 0.9434, 0.25]], "relaxed_in": "r²SCAN", "starting_structure": "a calculated one from the Open Quantum Materials Database"}, "ground_state": {"method": "r²SCAN", "program": "our DFT code", "energy_above_hull_meV_per_atom": 0, "magnetic_order": "none"}, "notes_on_the_results": {"notes": ["Part of Hf 5d lies far down, among the s bands, which pull its lower mark down to −11.1 eV, and can pull its centre too, which comes out at −4.11 eV, so neither is given as a value.", "The highest energy at which K 3p holds most of the states is −14.04 eV, with no empty range between that and the next filled states."]}, "run_times": {"this_property": ["Our DFT code, r²SCAN single point with density of states (12 atoms, 192 k-points, 1,350-point k-mesh for the density of states): 76 s on 16 vCPUs (Intel Xeon)."]}}